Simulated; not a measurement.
{"material": "amorphous Be₀.₈Al₀.₂O₁.₁ on GaN", "family": "amorphous insulators on GaN and silicon carbide", "design": {"channel": "GaN", "host": "Be", "guest": "Al", "share": 0.2, "nitrogen": 0}, "what": "one cell of amorphous Be₀.₈Al₀.₂O₁.₁", "formula": "Al14Be56O77", "method": "Quenched from the melt with the learned potential PET-MAD, which also gave the vibrations, and relaxed with its cell in r²SCAN (our DFT code). The gap with vibrations is from one snapshot, so its difference from the gap at rest is noisy. A gap is at Γ. It passes over one filled level for every 20 anions, and up to as many empty ones that are spread over fewer than ten atoms. The optical permittivity is from r²SCAN in VASP.", "check_against_measurements": {"summary": "Barriers for holes were compared with 18 photoemission values from three groups, mostly of simple oxides on GaN. A change of insulator within one group's values was 0.63 eV off, against 1.03 eV for predicting no change, but among the metal oxides alone it was hardly better than predicting no change. Barriers for electrons failed the same check (1.6 eV off, no better than no change), and oxynitrides, the interface's own dipole and the other properties are unchecked.", "properties": {"barrier for holes": {"bar": "missed, with an error in a change of 0.63 eV, where 0.5 was allowed and predicting no change gives 1.03", "least_change_taken_as_resolved": "0.65 eV"}}, "failed": {"barrier for electrons": "an error in a change of 1.63 eV, against a bar of 0.50 and 1.60 for predicting no change"}}, "known_limit": "Against 12 measured cases on GaN and SiC, ten of this method's conduction edges were within about 0.8 eV, as often high as low. MgO's was about 3 eV too low, and that of an oxide of Al and Ti 1.5 eV too high. So a change in the barrier for electrons between insulators was no better than predicting none.", "caveats": ["By our own rule, a cell is partly crystallised if its cations' strongest Bragg peak is over half a perfect crystal's. Glassy ones have 0.15 to 0.4 of it, and some lie between.", "The hybrid's gaps of these glasses can miss those of real films by about 2 eV either way. Silica's is 9.9 eV against a measured 8.9 (Afanas'ev and Stesmans, 2000), and MgO's barriers on GaN are 2.3 eV for holes and 0.1 for electrons, against a measured 1.2 and 2.8 (Supardan and colleagues, 2019)."], "quench_ps": 15.3, "partly_crystallised": false, "density_g_cm3": 2.541, "optical_permittivity_zz": 2.655, "gap_ev": {"r2scan": 5.198, "hse06": 6.328, "dielectric_dependent_pbe0": 8.335, "dielectric_dependent_pbe0_with_vibrations": 7.912}, "cations": {"Al": {"anions_around": 4.357, "median_bond_angstrom": 1.791}, "Be": {"anions_around": 3.446, "median_bond_angstrom": 1.588}}, "largest_force_left_ev_angstrom": 0.052, "structure_from_learned_potential": {"lattice_angstrom": [[11.135, 0.0, 0.0], [0.0, 11.135, 0.0], [0.0, 0.0, 11.135]], "sites_fractional": [["Be", 0.4655, 0.6625, 0.9294], ["Be", 0.8354, 0.5267, 0.8439], ["O", 0.6572, 0.9144, 0.0117], ["O", 0.8077, 0.709, 0.0781], ["O", 0.3999, 0.692, 0.0545], ["O", 0.8637, 0.9804, 0.9632], ["O", 0.1243, 0.5451, 0.6844], ["O", 0.59, 0.3143, 0.5507], ["Be", 0.8224, 0.382, 0.0398], ["O", 0.6039, 0.4174, 0.3338], ["O", 0.0875, 0.9512, 0.7792], ["Be", 0.417, 0.3338, 0.0994], ["O", 0.1666, 0.4856, 0.0244], ["Be", 0.1601, 0.0424, 0.8553], ["O", 0.2953, 0.0878, 0.8567], ["O", 0.8805, 0.1256, 0.1715], ["O", 0.1108, 0.1205, 0.1672], ["Be", 0.7647, 0.0625, 0.2424], ["Be", 0.7213, 0.0324, 0.9274], ["Al", 0.2263, 0.3657, 0.9413], ["Be", 0.1034, 0.8253, 0.0947], ["O", 0.5889, 0.5961, 0.7007], ["Be", 0.6476, 0.6681, 0.5873], ["O", 0.9772, 0.7808, 0.6251], ["Al", 0.476, 0.5955, 0.1599], ["O", 0.7181, 0.6038, 0.8777], ["O", 0.7288, 0.7697, 0.6821], ["O", 0.5445, 0.7612, 0.8661], ["Be", 0.0326, 0.4449, 0.9686], ["Be", 0.5964, 0.8815, 0.8885], ["Be", 0.1249, 0.0377, 0.4456], ["Al", 0.4724, 0.8209, 0.3396], ["Be", 0.2716, 0.8886, 0.6256], ["O", 0.7092, 0.193, 0.6922], ["Be", 0.7474, 0.6403, 0.2002], ["Be", 0.3822, 0.0761, 0.7441], ["O", 0.4915, 0.1584, 0.7242], ["O", 0.7615, 0.0762, 0.3916], ["O", 0.2545, 0.5013, 0.3873], ["O", 0.9771, 0.5551, 0.8886], ["Be", 0.7907, 0.5957, 0.3928], ["Al", 0.8157, 0.8674, 0.0764], ["O", 0.9114, 0.1672, 0.563], ["O", 0.5992, 0.3698, 0.792], ["Al", 0.9819, 0.0599, 0.0682], ["O", 0.3793, 0.9662, 0.6584], ["Be", 0.9797, 0.1661, 0.2614], ["Be", 0.2116, 0.2223, 0.166], ["Al", 0.5647, 0.974, 0.1245], ["Be", 0.7253, 0.2872, 0.5849], ["O", 0.2843, 0.3928, 0.6014], ["Be", 0.8727, 0.7273, 0.7091], ["O", 0.8973, 0.2008, 0.8014], ["O", 0.9288, 0.8353, 0.3725], ["Be", 0.0941, 0.8572, 0.6623], ["Al", 0.1237, 0.2957, 0.3953], ["O", 0.4627, 0.6656, 0.3046], ["Be", 0.7045, 0.4235, 0.24], ["Al", 0.619, 0.2317, 0.079], ["Be", 0.4858, 0.6266, 0.4347], ["O", 0.2037, 0.3244, 0.2558], ["Be", 0.3601, 0.1432, 0.9701], ["O", 0.8274, 0.3766, 0.5768], ["Be", 0.3272, 0.454, 0.7177], ["Be", 0.2086, 0.8449, 0.4321], ["O", 0.065, 0.1061, 0.9395], ["Be", 0.4679, 0.6093, 0.6266], ["O", 0.9131, 0.5936, 0.4672], ["O", 0.46, 0.8736, 0.1873], ["Be", 0.1576, 0.5954, 0.3574], ["O", 0.5007, 0.3066, 0.9928], ["O", 0.5234, 0.719, 0.5299], ["O", 0.4676, 0.5108, 0.5051], ["Be", 0.3604, 0.8145, 0.1055], ["Be", 0.4859, 0.3557, 0.2961], ["Be", 0.6051, 0.5144, 0.8169], ["Be", 0.8837, 0.0971, 0.4497], ["Al", 0.4661, 0.9666, 0.5225], ["O", 0.1954, 0.1608, 0.4385], ["O", 0.082, 0.3346, 0.8856], ["Be", 0.1157, 0.585, 0.1039], ["Be", 0.8037, 0.8244, 0.3153], ["O", 0.9181, 0.7748, 0.8477], ["Be", 0.4321, 0.1372, 0.1801], ["O", 0.8458, 0.9838, 0.7036], ["Be", 0.0066, 0.9299, 0.3061], ["Be", 0.6466, 0.6974, 0.7835], ["Be", 0.6092, 0.0804, 0.7062], ["Be", 0.3307, 0.1668, 0.3948], ["O", 0.808, 0.3978, 0.903], ["O", 0.1421, 0.7142, 0.4257], ["Be", 0.0124, 0.2185, 0.8708], ["O", 0.7024, 0.5563, 0.5051], ["O", 0.9483, 0.4154, 0.0821], ["Be", 0.0054, 0.5575, 0.7481], ["Be", 0.5612, 0.2756, 0.6965], ["Al", 0.9903, 0.7298, 0.4762], ["Be", 0.4861, 0.243, 0.4862], ["O", 0.3233, 0.1084, 0.254], ["O", 0.7665, 0.9164, 0.2176], ["O", 0.3966, 0.4555, 0.1844], ["Be", 0.1527, 0.4324, 0.6048], ["O", 0.7207, 0.3454, 0.1269], ["Be", 0.5997, 0.4522, 0.4753], ["Be", 0.9821, 0.6874, 0.937], ["O", 0.6481, 0.9805, 0.8079], ["O", 0.0745, 0.7046, 0.0417], ["Al", 0.7491, 0.2692, 0.8349], ["O", 0.5007, 0.5326, 0.9126], ["Be", 0.8591, 0.1248, 0.6873], ["O", 0.9924, 0.0646, 0.3698], ["O", 0.0639, 0.3607, 0.5282], ["O", 0.8149, 0.5093, 0.2669], ["Be", 0.2289, 0.6459, 0.6875], ["Be", 0.7199, 0.9171, 0.6845], ["O", 0.6975, 0.1689, 0.9493], ["O", 0.3537, 0.8673, 0.4373], ["O", 0.7379, 0.707, 0.3215], ["O", 0.2135, 0.779, 0.684], ["O", 0.4903, 0.258, 0.1969], ["Be", 0.9408, 0.303, 0.5573], ["O", 0.1512, 0.9295, 0.3291], ["Be", 0.7063, 0.635, 0.0121], ["O", 0.4414, 0.116, 0.4705], ["O", 0.2889, 0.2547, 0.0472], ["Be", 0.2809, 0.4357, 0.2678], ["Be", 0.8346, 0.5196, 0.5698], ["O", 0.9837, 0.3019, 0.3121], ["O", 0.447, 0.0705, 0.0559], ["O", 0.235, 0.8798, 0.1071], ["Be", 0.3472, 0.434, 0.4813], ["O", 0.0807, 0.556, 0.2411], ["O", 0.353, 0.59, 0.7019], ["O", 0.998, 0.91, 0.1381], ["O", 0.6263, 0.9924, 0.5907], ["O", 0.3401, 0.383, 0.8364], ["O", 0.1561, 0.9334, 0.5455], ["O", 0.3972, 0.3146, 0.4022], ["Al", 0.2158, 0.0021, 0.2092], ["O", 0.641, 0.0994, 0.1772], ["Be", 0.4778, 0.3942, 0.8881], ["Al", 0.9613, 0.4447, 0.2363], ["Al", 0.9366, 0.9308, 0.8209], ["O", 0.6311, 0.5923, 0.1242], ["Be", 0.665, 0.0043, 0.4536], ["O", 0.873, 0.5729, 0.7026], ["O", 0.5711, 0.9268, 0.3935]]}, "structure_after_r2scan": {"lattice_angstrom": [[11.116, -0.046, 0.009], [-0.046, 11.127, 0.051], [0.009, 0.051, 11.17]], "sites_fractional": [["Be", 0.4647, 0.6614, 0.9303], ["Be", 0.8345, 0.5268, 0.8449], ["O", 0.6559, 0.9151, 0.0098], ["O", 0.8101, 0.7093, 0.0769], ["O", 0.398, 0.6906, 0.0545], ["O", 0.8596, 0.9856, 0.9578], ["O", 0.1241, 0.5433, 0.6848], ["O", 0.5875, 0.3158, 0.5541], ["Be", 0.8228, 0.3807, 0.0402], ["O", 0.6059, 0.4147, 0.3356], ["O", 0.0846, 0.9529, 0.779], ["Be", 0.4176, 0.3354, 0.1016], ["O", 0.168, 0.4849, 0.0225], ["Be", 0.1584, 0.0435, 0.8541], ["O", 0.2946, 0.0853, 0.8558], ["O", 0.8843, 0.1251, 0.1706], ["O", 0.113, 0.1184, 0.1669], ["Be", 0.7658, 0.0613, 0.2391], ["Be", 0.7201, 0.0329, 0.9264], ["Al", 0.2265, 0.3677, 0.9375], ["Be", 0.1043, 0.8255, 0.0862], ["O", 0.5895, 0.5949, 0.7018], ["Be", 0.648, 0.6686, 0.5886], ["O", 0.9769, 0.7791, 0.6262], ["Al", 0.4765, 0.5976, 0.162], ["O", 0.7186, 0.6043, 0.8786], ["O", 0.7289, 0.77, 0.6827], ["O", 0.5442, 0.7603, 0.8656], ["Be", 0.033, 0.4459, 0.9676], ["Be", 0.5959, 0.8811, 0.8881], ["Be", 0.1283, 0.0412, 0.4518], ["Al", 0.4693, 0.8256, 0.3332], ["Be", 0.269, 0.8886, 0.6319], ["O", 0.7086, 0.1933, 0.6925], ["Be", 0.7488, 0.6414, 0.1982], ["Be", 0.3826, 0.0722, 0.7446], ["O", 0.4903, 0.1573, 0.7247], ["O", 0.7614, 0.0772, 0.3886], ["O", 0.2508, 0.495, 0.3875], ["O", 0.9768, 0.5558, 0.8882], ["Be", 0.7916, 0.5949, 0.3916], ["Al", 0.8267, 0.868, 0.0753], ["O", 0.9084, 0.1695, 0.5622], ["O", 0.5998, 0.3692, 0.7936], ["Al", 0.9832, 0.0611, 0.0647], ["O", 0.3806, 0.9616, 0.66], ["Be", 0.9809, 0.166, 0.2619], ["Be", 0.1995, 0.2306, 0.1542], ["Al", 0.5622, 0.976, 0.1181], ["Be", 0.723, 0.2888, 0.5861], ["O", 0.2851, 0.3929, 0.6021], ["Be", 0.8718, 0.7276, 0.711], ["O", 0.897, 0.2036, 0.799], ["O", 0.9267, 0.8359, 0.3803], ["Be", 0.0915, 0.8563, 0.6652], ["Al", 0.1283, 0.2979, 0.3951], ["O", 0.463, 0.6687, 0.306], ["Be", 0.7068, 0.4202, 0.2419], ["Al", 0.6184, 0.2318, 0.079], ["Be", 0.4853, 0.6319, 0.4372], ["O", 0.2067, 0.3212, 0.2529], ["Be", 0.356, 0.1421, 0.9694], ["O", 0.8264, 0.3778, 0.5759], ["Be", 0.3286, 0.4547, 0.7167], ["Be", 0.209, 0.844, 0.4329], ["O", 0.066, 0.1108, 0.9374], ["Be", 0.4684, 0.6123, 0.6287], ["O", 0.9138, 0.5912, 0.4667], ["O", 0.4603, 0.8727, 0.1816], ["Be", 0.1572, 0.5936, 0.3579], ["O", 0.5014, 0.3097, 0.9957], ["O", 0.5228, 0.721, 0.535], ["O", 0.4672, 0.5127, 0.5034], ["Be", 0.3588, 0.8139, 0.1023], ["Be", 0.4888, 0.3502, 0.3003], ["Be", 0.605, 0.5141, 0.8183], ["Be", 0.881, 0.0998, 0.4504], ["Al", 0.4668, 0.9611, 0.523], ["O", 0.1982, 0.1623, 0.4404], ["O", 0.0817, 0.3382, 0.8824], ["Be", 0.1196, 0.5846, 0.1018], ["Be", 0.8049, 0.8251, 0.3144], ["O", 0.9174, 0.776, 0.8486], ["Be", 0.4305, 0.135, 0.183], ["O", 0.845, 0.9848, 0.7019], ["Be", 0.0065, 0.9344, 0.3292], ["Be", 0.646, 0.6972, 0.7843], ["Be", 0.6083, 0.0802, 0.7047], ["Be", 0.3338, 0.1595, 0.3957], ["O", 0.808, 0.3975, 0.9039], ["O", 0.1422, 0.7122, 0.4271], ["Be", 0.0124, 0.2215, 0.8671], ["O", 0.7019, 0.5588, 0.5054], ["O", 0.9494, 0.4151, 0.082], ["Be", 0.0048, 0.5558, 0.7481], ["Be", 0.5595, 0.2758, 0.6993], ["Al", 0.9907, 0.7269, 0.4791], ["Be", 0.4843, 0.2414, 0.4916], ["O", 0.3325, 0.0929, 0.2642], ["O", 0.7742, 0.9165, 0.2152], ["O", 0.396, 0.4573, 0.1839], ["Be", 0.1532, 0.4315, 0.6052], ["O", 0.7216, 0.3441, 0.1285], ["Be", 0.5986, 0.4537, 0.4755], ["Be", 0.9829, 0.6875, 0.9365], ["O", 0.6465, 0.9804, 0.8061], ["O", 0.0784, 0.7022, 0.038], ["Al", 0.7485, 0.2696, 0.8349], ["O", 0.5002, 0.5323, 0.9126], ["Be", 0.8568, 0.1265, 0.6868], ["O", 0.9932, 0.0674, 0.3753], ["O", 0.0652, 0.3596, 0.5279], ["O", 0.8161, 0.508, 0.2669], ["Be", 0.2277, 0.6456, 0.6909], ["Be", 0.7191, 0.9177, 0.6836], ["O", 0.6955, 0.1693, 0.949], ["O", 0.3527, 0.866, 0.4342], ["O", 0.741, 0.7061, 0.3193], ["O", 0.2102, 0.7788, 0.6895], ["O", 0.4881, 0.2569, 0.1986], ["Be", 0.94, 0.3048, 0.5559], ["O", 0.1477, 0.929, 0.3308], ["Be", 0.7065, 0.6379, 0.0119], ["O", 0.443, 0.1133, 0.4759], ["O", 0.2859, 0.255, 0.0434], ["Be", 0.2818, 0.4345, 0.2664], ["Be", 0.8337, 0.5205, 0.57], ["O", 0.9872, 0.3018, 0.3115], ["O", 0.4441, 0.0734, 0.0559], ["O", 0.2348, 0.8799, 0.1082], ["Be", 0.3481, 0.4333, 0.4814], ["O", 0.0835, 0.5555, 0.2394], ["O", 0.3525, 0.5914, 0.7015], ["O", 0.9954, 0.9061, 0.1144], ["O", 0.6266, 0.9922, 0.5893], ["O", 0.3418, 0.3825, 0.8345], ["O", 0.1572, 0.9335, 0.5474], ["O", 0.3984, 0.3126, 0.4046], ["Al", 0.2171, 0.0007, 0.2114], ["O", 0.6408, 0.0978, 0.1753], ["Be", 0.4778, 0.3943, 0.8899], ["Al", 0.9622, 0.4447, 0.2356], ["Al", 0.9333, 0.9327, 0.8208], ["O", 0.6307, 0.5956, 0.1242], ["Be", 0.6635, 0.0061, 0.4512], ["O", 0.872, 0.5725, 0.7033], ["O", 0.5708, 0.9256, 0.3925]]}, "run_times": ["r²SCAN and HSE06 on the channel's crystal in our DFT code (4 atoms): 11 s on 16 vCPUs (Intel Xeon).", "melt, quench and vibrations of the glass with PET-MAD, 6 runs (147 atoms): 2,526 to 6,368 s each on 4 vCPUs (AMD EPYC).", "r²SCAN relaxation of the glass in our DFT code, 6 runs (147 atoms): 114 to 233 s each on 16 vCPUs (AMD EPYC).", "levels of the glass in our DFT code, once with HSE06 and twice with dielectric-dependent PBE0, 6 runs (147 atoms): 139 to 283 s each on 16 vCPUs (AMD EPYC, Intel Xeon).", "melt and quench of the insulator on the channel with PET-MAD, 10 runs (324 atoms): 936 to 5,584 s each on 16 vCPUs (AMD EPYC, Intel Xeon).", "r²SCAN relaxation of the stack in our DFT code, 10 runs (414 atoms): 238 to 607 s each on 16 vCPUs (AMD EPYC, Intel Xeon)."]}